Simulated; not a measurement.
{"formula": "Ca2MnNb2O8", "space_group": "C2/c", "property": "band gap and magnetic moments under pressure", "method": {"name": "r²SCAN+U (U = 1.7 eV on Mn), from cells of slightly less and more volume with the shape and atoms relaxed, at 0 K", "program": "dft", "known_error": "In our tests of r²SCAN on nine mostly stiff crystals without moments, the gap's dE/d ln V was on average 1.0 eV from the measured one and its dE/dP 7 meV per GPa, though a soft crystal's error per GPa can be many times that, and those tests say nothing of a magnet's slopes."}, "notes": ["The remaining notes are on the crystal's structure and ground state.", "In our tests on oxides of divalent Mn or Ni, the gap in r²SCAN with a U was mostly too narrow, by up to 1.8 eV.", "r²SCAN+U can choose the wrong magnetic order, or give one to a crystal that really has none."], "structure": {"cell": {"a": 19.029, "b": 6.287, "c": 5.468, "beta": 91.53}, "sites": [["Ca", "8f", 0.2093, 0.1846, 0.2439], ["Mn", "4e", 0, 0.146, 0.25], ["Nb", "8f", 0.1132, 0.3475, 0.7571], ["O", "8f", 0.0581, 0.1506, 0.5905], ["O", "8f", 0.0721, 0.3757, 0.0889], ["O", "8f", 0.1842, 0.4406, 0.51], ["O", "8f", 0.1843, 0.1481, 0.8453]], "relaxed_in": "r²SCAN+U (U = 1.7 eV on Mn)", "starting_structure": "a calculated one from the Materials Project"}, "values": {"gap_slope_with_pressure_meV_per_GPa": -43.8, "gap_slope_with_log_volume_eV": 4.99, "least_direct_gap_slope_with_log_volume_eV": 5.08, "log_moment_slope_with_log_volume": 0.12, "hydrostatic_bulk_modulus_GPa": 114}, "ground_state": {"method": "r²SCAN+U", "program": "dft", "energy_above_hull_meV_per_atom": 70, "band_gap_eV": 2.89, "magnetic_order": "antiferromagnetic"}, "notes_on_the_results": {"notes": ["With 2% less and more volume (steps of 0.02 in ln V), and the shape and atoms relaxed, in the same magnetic order, the pressure changes by +2.42 and −2.14 GPa, which is a bulk modulus of 114 GPa. Each 1% of volume changes a by 0.50%, b by 0.29% and c by 0.22%, and the angles too.", "The r²SCAN+U gap changes by −103 meV when squeezed and by +96 meV when stretched, so dE/d ln V is 4.99 eV and dE/dP is −43.8 meV per GPa.", "The least direct gap changes by −105 meV when squeezed and by +98 meV when stretched, so its dE/d ln V is 5.08 eV and its dE/dP is −44.6 meV per GPa.", "The integral of the spin density's size, which is 0.38 μB per atom, changes by −0.24% when squeezed and by +0.26% when stretched, so d ln m/d ln V is 0.12."]}, "run_times": {"this_property": ["r²SCAN+U relaxation in a fixed cell, 11 runs (52 atoms, 72 k-points, spin-polarised): from 99 s (5 steps) to 5.3 min (6 steps) on 16 vCPUs, summing to 29 min.", "r²SCAN+U single point with band energies, 3 runs (52 atoms, 72 k-points, bands at 54 k-points, spin-polarised): 91 s to 1.7 min each on 16 vCPUs (AMD EPYC), summing to 4.9 min.", "Together these used 8.9 vCPU-hours."]}}